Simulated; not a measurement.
{"formula": "Cu4AuSb", "space_group": "F-43m", "property": "relaxed structure and formation energy", "method": {"name": "r²SCAN", "program": "dft", "known_error": "On alloys and other crystals with few anions or none in our tests, it missed measured formation enthalpies by 0.05 eV per atom and volumes by 1.5% on average. Its competing phases and elements may have used any of our builds. Put on one zero, their energies agreed within 0.13 meV per atom in nine of ten, but about one magnetic run in fifty ended in another state."}, "notes": ["A learned potential took the relaxation's first steps, and DFT finished it. No distortion of lower symmetry was looked for, except any that an order of spins or orbitals brings, so the crystal may be unstable against one.", "The values with spin–orbit coupling rest on a further run, with no atom moved. All the others leave it out.", "The hull is built from a list of measured and predicted phases of these elements, in the same method. Most of those were relaxed by a learned potential and then loosely by DFT, which in a few left the potential's cell as it was.", "In our tests the cohesive energies of 22 transition metals missed by 0.4 eV per atom on average, and a compound carries its elements' errors in proportion.", "The states at the Fermi level are averaged over about 0.1 eV.", "The formation energy is relative to fcc Cu, fcc Au and rhombohedral Sb.", "Our list of phases has no other structure of this formula, so none was compared."], "values": {"formation_energy_eV_per_atom": 0.08, "energy_above_hull_meV_per_atom": 108, "cohesive_energy_eV_per_atom": 3.51, "band_gap_eV": 0.0, "states_at_fermi_level_per_eV_per_atom": 0.19, "unenhanced_sommerfeld_coefficient_mJ_per_K2_per_mol_of_atoms": 0.45, "density_g_per_cm3": 11.05, "volume_Å3_per_atom": 14.35, "magnetic_order": "none", "formation_energy_with_spin_orbit_eV_per_atom": 0.082, "band_gap_with_spin_orbit_eV": 0.0, "states_at_fermi_level_with_spin_orbit_per_eV_per_atom": 0.2, "dimensions_of_bonding": 3, "is_polar": false, "nearest_neighbours_Å": {"Cu–Cu": 2.47, "Cu–Au": 2.91, "Cu–Sb": 2.91}, "neighbours": {"Cu": "6 Cu (3 at 2.47 and 3 at 2.48 Å), 3 Au at 2.91 Å and 3 Sb at 2.91 Å [icosahedron]", "Au": "12 Cu at 2.91 Å and 4 Sb at 3.04 Å", "Sb": "12 Cu at 2.91 Å and 4 Au at 3.04 Å"}, "lowest_mixture_of_other_formulas": [{"formula": "Cu", "share_of_atoms": 0.417}, {"formula": "Cu3Au", "space_group": "Pm-3m", "share_of_atoms": 0.333, "formation_energy_eV_per_atom": -0.041, "structure_is_from": "the Materials Project"}, {"formula": "AuSb2", "space_group": "Pa-3", "share_of_atoms": 0.25, "formation_energy_eV_per_atom": -0.059, "structure_is_from": "the Materials Project"}], "energy_above_that_mixture_meV_per_atom": 108}, "structure": {"cell": {"a": 7.01}, "sites": [["Cu", "16e", 0.6253, 0.6253, 0.6253], ["Au", "4a", 0, 0, 0], ["Sb", "4c", 0.25, 0.25, 0.25]], "relaxed_in": "r²SCAN", "before_relaxation": {"source": "a calculated one from the Alexandria database", "space_group": "F-43m", "cell": {"a": 7.105}, "sites": [["Cu", "16e", 0.6254, 0.6254, 0.6254], ["Au", "4a", 0, 0, 0], ["Sb", "4c", 0.25, 0.25, 0.25]]}}, "notes_on_the_results": {"notes": ["No lower state came from starting with parallel or opposed spins.", "Its electrons could fill whole bands, but these overlap the next by at least 1.95 eV."]}, "run_times": {"relaxation_and_ground_state": ["The learned potential PET-MAD, first guess at the structure, which DFT may not use (6 atoms): 13 s on 4 vCPUs (AMD EPYC).", "r²SCAN single point, 10 runs: from 4 s (6 atoms, 7×7×7 k-mesh, light settings) to 29 s (12 atoms, 256 k-points, spin-polarised, light settings) on 4 vCPUs (AMD EPYC), summing to 1.7 min.", "r²SCAN relaxation (6 atoms, 432 k-points, 5 steps): 7 s on 4 vCPUs (AMD EPYC).", "r²SCAN single point with band energies (6 atoms, 8×8×8 k-mesh, bands at 96 k-points): 15 s on 4 vCPUs (AMD EPYC).", "r²SCAN single point with density of states (6 atoms, 6×6×6 k-mesh, 12×12×12 k-mesh for the density of states): 10 s on 4 vCPUs (AMD EPYC).", "r²SCAN+SOC single point with density of states (6 atoms, 6×6×6 k-mesh, 12×12×12 k-mesh for the density of states): 12 s on 16 vCPUs (AMD EPYC).", "Together these used 13 vCPU-minutes."]}}